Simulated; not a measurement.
{"series": "Guests put into the same voids of amorphous Ta₄₀W₃₅Si₂₅", "what_changes": "the guest", "about": "These values are gathered from the members' own records, and the series may have further members that aren't given here. A pair of members is compared in the methods that have both. The methods disagree on it if two put it in opposite orders, each by more than any stated margin, and it's otherwise too close to tell if one is within that margin. Signs are counted likewise. A percentage is null where the mean size is within the margin. Agreement between methods doesn't show that they're right.", "quantities": [{"quantity": "the mean solution energy of an extra atom that was put into a void, against its element, in eV", "methods_and_checks": ["Plane-wave PAW DFT, on paths that a learned potential proposed, in cells of 100 to 120 atoms that learned potentials quenched. The other methods are single points on them, and PBEsol's and RPBE's are scaled to their own volumes. This missed its check. It rests on three loose measurements of Cu's activation energy, with a mark of 25% on average. The last probably includes the energy of solution, and our mean top over the element is 58% under it. We found no value that we could use for amorphous Ta–N, Ta–Si–N, Ti–Si–N, W–N or a carbide. In 32 scored cases in metallic glasses the same barrier was on average 53% off, and too low in all. So these single hops' barriers and rates shouldn't be taken for those of long-range diffusion. No solution energy was checked. Sites differ, so in nitrides and carbides a case's mean solution energy has a standard error of about 0.24 eV (34% of its typical size), and its mean barrier one of 0.23 eV (18%). In other hosts those are 0.16 eV (26%) and 0.18 eV (16%)."], "members": [{"member": "Li", "note": "Its record has doubts on 3 of 6 places.", "r²SCAN": 0.88, "PBEsol": 0.81, "RPBE": 0.88}, {"member": "Be", "note": "Its record has doubts on 2 of 6 places.", "r²SCAN": -0.14, "PBEsol": -0.14, "RPBE": -0.1}, {"member": "B", "note": "Its record has doubts on 2 of 6 places.", "r²SCAN": -0.53, "PBEsol": -0.62, "RPBE": -0.49}, {"member": "Mg", "note": "In 1 of 6 places it took a host atom's site. Its record has doubts on 3 of 6 places.", "r²SCAN": 2.03, "PBEsol": 2.0, "RPBE": 2.01}, {"member": "Al", "note": "In 2 of 6 places it took a host atom's site. Its record has doubts on 4 of 6 places.", "r²SCAN": 0.6, "PBEsol": 0.6, "RPBE": 0.67}, {"member": "Si", "note": "In 1 of 6 places it took a host atom's site. Its record has doubts on 1 of 6 places.", "r²SCAN": 0.07, "PBEsol": -0.13, "RPBE": 0.1}, {"member": "P", "note": "Its record has doubts on 1 of 6 places.", "r²SCAN": -0.62, "PBEsol": -0.82, "RPBE": -0.5}, {"member": "K", "note": "In 1 of 6 places it took a host atom's site.", "r²SCAN": 5.95, "PBEsol": 5.76, "RPBE": 6.11}, {"member": "Ti", "note": "In 1 of 6 places it took a host atom's site. Its record has doubts on 2 of 6 places.", "r²SCAN": 0.68, "PBEsol": 0.58, "RPBE": 0.71}, {"member": "V", "note": "Its record has doubts on 3 of 6 places.", "r²SCAN": 0.53, "PBEsol": 0.5, "RPBE": 0.57}, {"member": "Cr"}, {"member": "Mn"}, {"member": "Fe"}, {"member": "Co"}, {"member": "Ni"}, {"member": "Cu", "note": "Its record has doubts on 3 of 6 places.", "r²SCAN": 0.42, "PBEsol": 0.35, "RPBE": 0.5}, {"member": "Zn", "note": "In 1 of 6 places it took a host atom's site. Its record has doubts on 2 of 6 places.", "r²SCAN": 0.78, "PBEsol": 0.7, "RPBE": 0.91}, {"member": "Ga", "note": "In 1 of 6 places it took a host atom's site. Its record has doubts on 3 of 6 places.", "r²SCAN": 0.67, "PBEsol": 0.57, "RPBE": 0.82}, {"member": "Ge", "note": "In 2 of 6 places it took a host atom's site. Its record has doubts on 2 of 6 places.", "r²SCAN": 0.78, "PBEsol": 0.54, "RPBE": 0.83}, {"member": "Y", "note": "In 3 of 6 places it took a host atom's site. Its record has doubts on 1 of 6 places.", "r²SCAN": 2.33, "PBEsol": 2.1, "RPBE": 2.19}, {"member": "Zr", "note": "In 2 of 6 places it took a host atom's site. Its record has doubts on 2 of 6 places.", "r²SCAN": 1.36, "PBEsol": 1.2}, {"member": "Nb", "note": "In 3 of 6 places it took a host atom's site. Its record has doubts on 3 of 6 places.", "r²SCAN": 1.11, "PBEsol": 1.06, "RPBE": 1.05}, {"member": "Ru", "note": "Its record has doubts on 3 of 6 places.", "r²SCAN": -0.07, "PBEsol": -0.02, "RPBE": -0.02}, {"member": "Rh", "note": "Its record has doubts on 3 of 6 places.", "r²SCAN": -0.5, "PBEsol": -0.48, "RPBE": -0.43}, {"member": "Pd", "note": "Its record has doubts on 3 of 6 places.", "r²SCAN": 0.17, "PBEsol": 0.03, "RPBE": 0.18}, {"member": "Ag", "note": "In 3 of 6 places it took a host atom's site. Its record has doubts on 1 of 6 places.", "r²SCAN": 1.87, "PBEsol": 1.61, "RPBE": 1.84}, {"member": "In", "note": "In 3 of 6 places it took a host atom's site. Its record has doubts on 2 of 6 places.", "r²SCAN": 2.08, "PBEsol": 2.0, "RPBE": 2.28}, {"member": "Sn", "note": "In 4 of 6 places it took a host atom's site. Its record has doubts on 1 of 6 places.", "r²SCAN": 1.86, "PBEsol": 1.75, "RPBE": 1.93}, {"member": "Sb", "note": "In 4 of 6 places it took a host atom's site. Its record has doubts on 2 of 6 places.", "r²SCAN": 1.84, "PBEsol": 1.63, "RPBE": 1.88}, {"member": "La", "note": "In 4 of 6 places it took a host atom's site. Its record has doubts on 1 of 6 places.", "r²SCAN": 3.0, "PBEsol": 2.66, "RPBE": 2.74}, {"member": "Hf", "note": "In 2 of 6 places it took a host atom's site. Its record has doubts on 1 of 6 places.", "r²SCAN": 1.41, "RPBE": 1.37}, {"member": "Ta", "note": "In 2 of 6 places it took a host atom's site. Its record has doubts on 3 of 6 places.", "PBEsol": 1.18, "RPBE": 1.19}, {"member": "W", "note": "In 1 of 6 places it took a host atom's site. Its record has doubts on 4 of 6 places.", "r²SCAN": 1.46, "PBEsol": 1.37, "RPBE": 1.38}, {"member": "Re", "note": "Its record has doubts on 4 of 6 places.", "r²SCAN": 0.75, "PBEsol": 0.78, "RPBE": 0.78}, {"member": "Ir", "note": "Its record has doubts on 3 of 6 places.", "r²SCAN": -0.47, "PBEsol": -0.38, "RPBE": -0.39}, {"member": "Pt", "note": "In 1 of 6 places it took a host atom's site. Its record has doubts on 2 of 6 places.", "r²SCAN": -0.37, "PBEsol": -0.35, "RPBE": -0.29}, {"member": "Au", "note": "In 3 of 6 places it took a host atom's site. Its record has doubts on 1 of 6 places.", "r²SCAN": 1.09, "PBEsol": 0.89, "RPBE": 1.08}, {"member": "Bi", "note": "In 4 of 6 places it took a host atom's site. Its record has doubts on 4 of 6 places.", "r²SCAN": 3.4, "PBEsol": 3.08, "RPBE": 3.33}]}, {"quantity": "the mean barrier of the lowest single hop that was found from where it came to rest, in eV", "methods_and_checks": ["Plane-wave PAW DFT, on paths that a learned potential proposed, in cells of 100 to 120 atoms that learned potentials quenched. The other methods are single points on them, and PBEsol's and RPBE's are scaled to their own volumes. This missed its check. It rests on three loose measurements of Cu's activation energy, with a mark of 25% on average. The last probably includes the energy of solution, and our mean top over the element is 58% under it. We found no value that we could use for amorphous Ta–N, Ta–Si–N, Ti–Si–N, W–N or a carbide. In 32 scored cases in metallic glasses the same barrier was on average 53% off, and too low in all. So these single hops' barriers and rates shouldn't be taken for those of long-range diffusion. No solution energy was checked. Sites differ, so in nitrides and carbides a case's mean solution energy has a standard error of about 0.24 eV (34% of its typical size), and its mean barrier one of 0.23 eV (18%). In other hosts those are 0.16 eV (26%) and 0.18 eV (16%)."], "members": [{"member": "Li", "note": "Its record has doubts on 3 of 6 places.", "r²SCAN": 1.16, "PBEsol": 1.14, "RPBE": 1.1}, {"member": "Be", "note": "Its record has doubts on 2 of 6 places.", "r²SCAN": 1.49, "PBEsol": 1.43, "RPBE": 1.36}, {"member": "B", "note": "Its record has doubts on 2 of 6 places.", "r²SCAN": 0.93, "PBEsol": 0.94, "RPBE": 0.86}, {"member": "Mg", "note": "In 1 of 6 places it took a host atom's site. Its record has doubts on 3 of 6 places.", "r²SCAN": 1.06, "PBEsol": 1.01, "RPBE": 0.99}, {"member": "Al", "note": "In 2 of 6 places it took a host atom's site. Its record has doubts on 4 of 6 places.", "r²SCAN": 1.25, "PBEsol": 1.21, "RPBE": 1.15}, {"member": "Si", "note": "In 1 of 6 places it took a host atom's site. Its record has doubts on 1 of 6 places.", "r²SCAN": 1.12, "PBEsol": 1.08, "RPBE": 0.98}, {"member": "P", "note": "Its record has doubts on 1 of 6 places.", "r²SCAN": 1.22, "PBEsol": 1.15, "RPBE": 1.1}, {"member": "K", "note": "In 1 of 6 places it took a host atom's site.", "r²SCAN": 1.86, "PBEsol": 1.8}, {"member": "Ti", "note": "In 1 of 6 places it took a host atom's site. Its record has doubts on 2 of 6 places.", "r²SCAN": 1.17, "PBEsol": 1.13, "RPBE": 1.09}, {"member": "V", "note": "Its record has doubts on 3 of 6 places.", "PBEsol": 1.21, "RPBE": 1.13}, {"member": "Cr"}, {"member": "Mn"}, {"member": "Fe"}, {"member": "Co"}, {"member": "Ni"}, {"member": "Cu", "note": "Its record has doubts on 3 of 6 places.", "r²SCAN": 1.18, "PBEsol": 1.17, "RPBE": 1.11}, {"member": "Zn", "note": "In 1 of 6 places it took a host atom's site. Its record has doubts on 2 of 6 places.", "PBEsol": 1.23, "RPBE": 1.15}, {"member": "Ga", "note": "In 1 of 6 places it took a host atom's site. Its record has doubts on 3 of 6 places.", "r²SCAN": 1.22, "PBEsol": 1.21, "RPBE": 1.11}, {"member": "Ge", "note": "In 2 of 6 places it took a host atom's site. Its record has doubts on 2 of 6 places.", "r²SCAN": 1.46, "PBEsol": 1.41, "RPBE": 1.28}, {"member": "Y", "note": "5 of 6 places gave a value. In 3 of 6 places it took a host atom's site. Its record has doubts on 1 of 6 places.", "r²SCAN": 2.48, "PBEsol": 2.45, "RPBE": 2.35}, {"member": "Zr", "note": "In 2 of 6 places it took a host atom's site. Its record has doubts on 2 of 6 places.", "r²SCAN": 1.94, "PBEsol": 1.92, "RPBE": 1.89}, {"member": "Nb", "note": "In 3 of 6 places it took a host atom's site. Its record has doubts on 3 of 6 places.", "r²SCAN": 2.29, "PBEsol": 2.21, "RPBE": 2.17}, {"member": "Ru", "note": "Its record has doubts on 3 of 6 places.", "r²SCAN": 1.38, "PBEsol": 1.35, "RPBE": 1.3}, {"member": "Rh", "note": "Its record has doubts on 3 of 6 places.", "PBEsol": 1.23, "RPBE": 1.19}, {"member": "Pd", "note": "Its record has doubts on 3 of 6 places.", "r²SCAN": 1.25, "RPBE": 1.17}, {"member": "Ag", "note": "In 3 of 6 places it took a host atom's site. Its record has doubts on 1 of 6 places.", "PBEsol": 1.3, "RPBE": 1.19}, {"member": "In", "note": "In 3 of 6 places it took a host atom's site. Its record has doubts on 2 of 6 places.", "r²SCAN": 1.64, "PBEsol": 1.56, "RPBE": 1.45}, {"member": "Sn", "note": "In 4 of 6 places it took a host atom's site. Its record has doubts on 1 of 6 places.", "r²SCAN": 1.84, "PBEsol": 1.78, "RPBE": 1.69}, {"member": "Sb", "note": "In 4 of 6 places it took a host atom's site. Its record has doubts on 2 of 6 places.", "PBEsol": 1.68, "RPBE": 1.59}, {"member": "La", "note": "5 of 6 places gave a value. In 4 of 6 places it took a host atom's site. Its record has doubts on 1 of 6 places.", "r²SCAN": 3.09, "PBEsol": 3.06, "RPBE": 2.95}, {"member": "Hf", "note": "In 2 of 6 places it took a host atom's site. Its record has doubts on 1 of 6 places.", "r²SCAN": 1.52, "PBEsol": 1.49, "RPBE": 1.47}, {"member": "Ta", "note": "In 2 of 6 places it took a host atom's site. Its record has doubts on 3 of 6 places.", "r²SCAN": 1.45, "PBEsol": 1.36, "RPBE": 1.37}, {"member": "W", "note": "In 1 of 6 places it took a host atom's site. Its record has doubts on 4 of 6 places.", "PBEsol": 1.23, "RPBE": 1.19}, {"member": "Re", "note": "Its record has doubts on 4 of 6 places.", "PBEsol": 1.18, "RPBE": 1.15}, {"member": "Ir", "note": "Its record has doubts on 3 of 6 places.", "r²SCAN": 1.27, "RPBE": 1.21}, {"member": "Pt", "note": "In 1 of 6 places it took a host atom's site. Its record has doubts on 2 of 6 places.", "r²SCAN": 1.33, "PBEsol": 1.31, "RPBE": 1.23}, {"member": "Au", "note": "In 3 of 6 places it took a host atom's site. Its record has doubts on 1 of 6 places.", "r²SCAN": 1.2, "PBEsol": 1.22, "RPBE": 1.08}, {"member": "Bi", "note": "In 4 of 6 places it took a host atom's site. Its record has doubts on 4 of 6 places.", "r²SCAN": 1.52, "PBEsol": 1.44, "RPBE": 1.38}]}, {"quantity": "the mean energy at that hop's top, against the guest's element, in eV", "methods_and_checks": ["Plane-wave PAW DFT, on paths that a learned potential proposed, in cells of 100 to 120 atoms that learned potentials quenched. The other methods are single points on them, and PBEsol's and RPBE's are scaled to their own volumes. This missed its check. It rests on three loose measurements of Cu's activation energy, with a mark of 25% on average. The last probably includes the energy of solution, and our mean top over the element is 58% under it. We found no value that we could use for amorphous Ta–N, Ta–Si–N, Ti–Si–N, W–N or a carbide. In 32 scored cases in metallic glasses the same barrier was on average 53% off, and too low in all. So these single hops' barriers and rates shouldn't be taken for those of long-range diffusion. No solution energy was checked. Sites differ, so in nitrides and carbides a case's mean solution energy has a standard error of about 0.24 eV (34% of its typical size), and its mean barrier one of 0.23 eV (18%). In other hosts those are 0.16 eV (26%) and 0.18 eV (16%)."], "members": [{"member": "Li", "note": "Its record has doubts on 3 of 6 places.", "r²SCAN": 2.04, "PBEsol": 1.95, "RPBE": 1.97}, {"member": "Be", "note": "Its record has doubts on 2 of 6 places.", "r²SCAN": 1.35, "PBEsol": 1.28}, {"member": "B", "note": "Its record has doubts on 2 of 6 places.", "r²SCAN": 0.4, "PBEsol": 0.32, "RPBE": 0.38}, {"member": "Mg", "note": "In 1 of 6 places it took a host atom's site. Its record has doubts on 3 of 6 places.", "r²SCAN": 3.1, "PBEsol": 3.01, "RPBE": 3.0}, {"member": "Al", "note": "In 2 of 6 places it took a host atom's site. Its record has doubts on 4 of 6 places.", "r²SCAN": 1.85, "PBEsol": 1.82, "RPBE": 1.82}, {"member": "Si", "note": "In 1 of 6 places it took a host atom's site. Its record has doubts on 1 of 6 places.", "r²SCAN": 1.2, "PBEsol": 0.95, "RPBE": 1.08}, {"member": "P", "note": "Its record has doubts on 1 of 6 places.", "r²SCAN": 0.6, "PBEsol": 0.33, "RPBE": 0.6}, {"member": "K", "note": "In 1 of 6 places it took a host atom's site.", "r²SCAN": 7.81, "PBEsol": 7.55, "RPBE": 7.85}, {"member": "Ti", "note": "In 1 of 6 places it took a host atom's site. Its record has doubts on 2 of 6 places.", "r²SCAN": 1.85, "PBEsol": 1.7, "RPBE": 1.8}, {"member": "V", "note": "Its record has doubts on 3 of 6 places.", "r²SCAN": 1.77, "PBEsol": 1.71, "RPBE": 1.7}, {"member": "Cr"}, {"member": "Mn"}, {"member": "Fe"}, {"member": "Co"}, {"member": "Ni"}, {"member": "Cu", "note": "Its record has doubts on 3 of 6 places.", "r²SCAN": 1.6, "PBEsol": 1.52, "RPBE": 1.61}, {"member": "Zn", "note": "In 1 of 6 places it took a host atom's site. Its record has doubts on 2 of 6 places.", "r²SCAN": 2.01, "PBEsol": 1.93, "RPBE": 2.06}, {"member": "Ga", "note": "In 1 of 6 places it took a host atom's site. Its record has doubts on 3 of 6 places.", "r²SCAN": 1.89, "PBEsol": 1.78, "RPBE": 1.93}, {"member": "Ge", "note": "In 2 of 6 places it took a host atom's site. Its record has doubts on 2 of 6 places.", "r²SCAN": 2.23, "PBEsol": 1.95, "RPBE": 2.11}, {"member": "Y", "note": "5 of 6 places gave a value. In 3 of 6 places it took a host atom's site. Its record has doubts on 1 of 6 places.", "r²SCAN": 5.16, "PBEsol": 4.88, "RPBE": 4.85}, {"member": "Zr", "note": "In 2 of 6 places it took a host atom's site. Its record has doubts on 2 of 6 places.", "r²SCAN": 3.3, "PBEsol": 3.11, "RPBE": 3.15}, {"member": "Nb", "note": "In 3 of 6 places it took a host atom's site. Its record has doubts on 3 of 6 places.", "r²SCAN": 3.4, "PBEsol": 3.27, "RPBE": 3.22}, {"member": "Ru", "note": "Its record has doubts on 3 of 6 places.", "r²SCAN": 1.31, "PBEsol": 1.32, "RPBE": 1.28}, {"member": "Rh", "note": "Its record has doubts on 3 of 6 places.", "r²SCAN": 0.74, "PBEsol": 0.75, "RPBE": 0.76}, {"member": "Pd", "note": "Its record has doubts on 3 of 6 places.", "r²SCAN": 1.42, "PBEsol": 1.27, "RPBE": 1.35}, {"member": "Ag", "note": "In 3 of 6 places it took a host atom's site. Its record has doubts on 1 of 6 places.", "r²SCAN": 3.16, "PBEsol": 2.91, "RPBE": 3.03}, {"member": "In", "note": "In 3 of 6 places it took a host atom's site. Its record has doubts on 2 of 6 places.", "r²SCAN": 3.72, "PBEsol": 3.57, "RPBE": 3.72}, {"member": "Sn", "note": "In 4 of 6 places it took a host atom's site. Its record has doubts on 1 of 6 places.", "r²SCAN": 3.7, "PBEsol": 3.52, "RPBE": 3.63}, {"member": "Sb", "note": "In 4 of 6 places it took a host atom's site. Its record has doubts on 2 of 6 places.", "r²SCAN": 3.57, "PBEsol": 3.31, "RPBE": 3.46}, {"member": "La", "note": "5 of 6 places gave a value. In 4 of 6 places it took a host atom's site. Its record has doubts on 1 of 6 places.", "r²SCAN": 6.43, "PBEsol": 5.98, "RPBE": 6.03}, {"member": "Hf", "note": "In 2 of 6 places it took a host atom's site. Its record has doubts on 1 of 6 places.", "r²SCAN": 2.92, "PBEsol": 2.76, "RPBE": 2.84}, {"member": "Ta", "note": "In 2 of 6 places it took a host atom's site. Its record has doubts on 3 of 6 places.", "r²SCAN": 2.69, "PBEsol": 2.55, "RPBE": 2.56}, {"member": "W", "note": "In 1 of 6 places it took a host atom's site. Its record has doubts on 4 of 6 places.", "r²SCAN": 2.73, "PBEsol": 2.6, "RPBE": 2.58}, {"member": "Re", "note": "Its record has doubts on 4 of 6 places.", "r²SCAN": 2.0, "PBEsol": 1.97, "RPBE": 1.93}, {"member": "Ir", "note": "Its record has doubts on 3 of 6 places.", "r²SCAN": 0.8, "PBEsol": 0.88, "RPBE": 0.82}, {"member": "Pt", "note": "In 1 of 6 places it took a host atom's site. Its record has doubts on 2 of 6 places.", "r²SCAN": 0.96, "PBEsol": 0.96, "RPBE": 0.94}, {"member": "Au", "note": "In 3 of 6 places it took a host atom's site. Its record has doubts on 1 of 6 places.", "r²SCAN": 2.29, "PBEsol": 2.11, "RPBE": 2.16}, {"member": "Bi", "note": "In 4 of 6 places it took a host atom's site. Its record has doubts on 4 of 6 places.", "r²SCAN": 4.92, "PBEsol": 4.52, "RPBE": 4.7}]}]}